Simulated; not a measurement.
{"subject": "Segregation of Al in place of Sc to the Σ11 (113)[1-10] symmetric tilt boundary of Al3Sc (L12)", "series": ["Guests in place of Sc at the Σ11 (113)[1-10] symmetric tilt boundary of Al3Sc (L12), in which the guest changes", "Al in place of Sc at the grain boundaries of Al3Sc (L12), in which the boundary changes"], "method": "Plane-wave PAW r²SCAN, at a cutoff of 330 eV, with no spin–orbit coupling, zero-point energy or entropy. The periodic cell has 176 sites and one guest for every 1.11 nm² of the boundary, 10.0 Å from its images. Its size is fixed, and its second boundary, whose atoms are held, is 13.8 Å away. The learned potential PET-MAD proposed forms at the boundary from 34 starts. r²SCAN relaxed 4 of those forms, mostly the likeliest to be lowest. The perfect crystal, in a cell of 108 sites, was searched likewise. A guest beside a vacancy wasn't tried, and a large one may lie lower there. Relaxations ran to 0.015 eV/Å, looser than the program's default, on 4 k-points with a Gaussian smearing of 0.25 eV. Each energy is a single point on 18 k-points, at a smearing of 0.15 eV, with a search for lower electronic states, extrapolated to no smearing. In those the program solves a few k-points and interpolates to the rest, which isn't its default, and the search's trials take a coarser mesh. The other cells' meshes are about as dense. The other methods are such single points on r²SCAN's lowest structures, scaled to their own volume of Al3Sc: PBEsol (300 eV, lengths × 0.9961) and RPBE (300 eV, lengths × 1.0128). Neighbours are an element's atoms up to 1.25 times as far as its nearest. A segregation energy is a form's energy less that of the guest's lowest form in the perfect crystal, so a negative one means that the boundary binds it. Whether the guest would dissolve or precipitate isn't tested.", "known_errors": "In our tests on 6 cases in conducting compounds, twice the area moved the lowest segregation energy by 0.03 eV on average (3% of the mean size, and at most 0.05 eV), and the change in the work of separation by 0.02 eV on average (2% of the mean size, and at most 0.03 eV). Harder searches on other potentials found a form over 0.05 eV lower, in the bulk or at the boundary, in 1 of 20 random cases, and on the faces in 1 of 20. The wider cells were of NiAl, RuAl and TiN, the searches were in those, ZrN and TaN, and neither had a silicide or an antisite.", "lab_check": "Too few measurements could be compared to pass or fail our segregation energies in conducting compounds. Against the only one, a loosely measured free energy in NiAl, r²SCAN bound the guest too strongly, by 438% of the measured size.", "clean_boundary": {"method": "r²SCAN", "crystal": "L12", "sigma": 11, "disorientation_deg": 50.48, "energy_J_m2": 0.538, "excess_volume_A": 0.29, "work_of_separation_J_m2": 2.57, "roomiest_hole_radius_A": 2.23, "roomiest_hole_radius_in_the_bulk_A": 2.04, "repeat_in_coincidence_cells": 1, "found_by": "A search of 1,468 trials on interatomic potentials, ranked by the learned PET-MAD, varied the grains' slide, the boundary's number of atoms and its repeat, at the crystal's composition. r²SCAN relaxed the lowest candidates, and this is the lowest of those that ended soundly, or the simplest that ties with it."}, "in_the_perfect_crystal": [{"form": "in place of Sc", "r²SCAN": {"site_without_the_guest": {"neighbours": "12 Al at a mean 2.89 Å", "Voronoi_volume_A3": 17.1}, "guest_to_neighbours_A": {"Al": [2.84, 2.84, 2.84, 2.84, 2.84, 2.84, 2.84, 2.84, 2.84, 2.84, 2.84, 2.85]}, "guest_Voronoi_volume_A3": 16.2, "largest_move_of_the_host_A": 0.05, "guest_Bader_charge_e": 0.2}}], "at_the_boundary": [{"form": "in place of Sc, 1.5 Å from the plane", "such_places_per_nm2": 3.61, "r²SCAN": {"site_without_the_guest": {"neighbours": "10 Al at a mean 2.91 Å and 1 Sc at a mean 2.94 Å", "Voronoi_volume_A3": 18.3}, "guest_to_neighbours_A": {"Al": [2.74, 2.74, 2.78, 2.83, 2.83, 2.86, 2.87, 2.96, 2.97, 3.15], "Sc": [2.81]}, "guest_Voronoi_volume_A3": 17.3, "largest_move_of_the_host_A": 0.15, "guest_Bader_charge_e": -0.06, "segregation_energy_eV": -1.01}}, {"form": "in place of Sc, 2.6 Å from the plane", "such_places_per_nm2": 3.61, "r²SCAN": {"site_without_the_guest": {"neighbours": "12 Al at a mean 2.90 Å", "Voronoi_volume_A3": 17.3}, "guest_to_neighbours_A": {"Al": [2.73, 2.8, 2.8, 2.82, 2.83, 2.86, 2.86, 2.87, 2.87, 2.97, 2.99, 2.99]}, "guest_Voronoi_volume_A3": 16.6, "largest_move_of_the_host_A": 0.09, "guest_Bader_charge_e": 0.16, "segregation_energy_eV": -0.07}}, {"form": "in place of Sc, 3.8 Å from the plane (the tightest site)", "such_places_per_nm2": 3.61, "r²SCAN": {"site_without_the_guest": {"neighbours": "12 Al at a mean 2.89 Å", "Voronoi_volume_A3": 17.1}, "guest_to_neighbours_A": {"Al": [2.8, 2.81, 2.81, 2.83, 2.83, 2.84, 2.84, 2.86, 2.86, 2.86, 2.89, 2.89]}, "guest_Voronoi_volume_A3": 16.2, "largest_move_of_the_host_A": 0.06, "guest_Bader_charge_e": 0.23, "segregation_energy_eV": 0.01}}, {"form": "in place of Sc, on the plane (the roomiest site)", "such_places_per_nm2": 1.81, "r²SCAN": {"site_without_the_guest": {"neighbours": "12 Al at a mean 2.95 Å", "Voronoi_volume_A3": 18.6}, "guest_to_neighbours_A": {"Al": [2.82, 2.83, 2.83, 2.83, 2.9, 2.9, 2.9, 2.91, 3.01, 3.01, 3.02, 3.02]}, "guest_Voronoi_volume_A3": 17.7, "largest_move_of_the_host_A": 0.07, "guest_Bader_charge_e": 0.26, "segregation_energy_eV": 0.02}}], "lowest_form": {"segregation_energy_eV": {"r²SCAN": -1.01, "PBEsol": -0.93, "RPBE": -0.84}, "agreement": "The methods agree on the sign. In r²SCAN, PBEsol and RPBE the boundary binds the guest. They span 0.17 eV, or 17% of the largest."}, "cohesion": {"method": "The cell is parted at the weakest cut that was found for the clean boundary (others may be as weak) by 13 Å of vacuum, with a dipole correction, and relaxed. The change in the work of separation is the guest's energy on the faces less that in its lowest form at the boundary (Rice and Wang's measure), so a positive one strengthens it and a negative one embrittles it. This is ideal brittle parting, with no plasticity, and it matters only as far as the guest gathers there. r²SCAN relaxed 3 of the potential's forms on the faces.", "lab_check": "Too few measurements could be compared to pass or fail our changes to cohesion in conducting compounds. r²SCAN had the right sign for 0 of 2 guests that mechanical tests find to strengthen NiAl's boundaries, or for 2 of 2 with the guest left where the cut finds it. No other compound was checked.", "with_the_guest_in_its_lowest_form_on_or_just_under_either_face": {"form": "in place of Sc, in the outermost plane of a face that ends in Al and Sc", "r²SCAN": {"site_without_the_guest": {"neighbours": "7 Al at a mean 2.88 Å"}, "guest_to_neighbours_A": {"Al": [2.77, 2.78, 2.79, 2.79, 2.8, 2.84, 2.84]}, "largest_move_of_the_host_A": 0.1, "guest_Bader_charge_e": 0.09, "change_in_work_function_eV": 0.22, "segregation_energy_eV": -1.23}, "change_in_work_of_separation_eV_per_guest": {"r²SCAN": -0.22, "PBEsol": -0.25, "RPBE": -0.17}, "at_this_coverage": {"r²SCAN": {"J_m2": -0.03, "percent_of_the_clean_work": -1.2}}, "agreement": "The methods agree on the sign. In r²SCAN, PBEsol and RPBE it lowers the work of separation of the boundary. They span 0.08 eV, or 32% of the largest."}, "with_the_guest_left_where_that_cut_finds_it": "the same form"}, "structure": {"about": "The lowest form at the boundary, relaxed in r²SCAN, in Å, from the guest outwards. The boundary is normal to z.", "cell": [[11.559, 0.0, 0.0], [-2.89, 9.584, 0.0], [0.0, 0.0, 27.679]], "atoms": "Al 0.00 0.00 0.00; Al 1.44 -0.35 -2.31; Al -1.44 -0.35 -2.31; Al 0.00 -2.57 -1.06; Sc -0.01 0.11 2.81; Al -2.82 0.08 0.14; Al 2.83 0.08 0.13; Al -1.43 2.26 -1.03; Al 1.43 2.26 -1.02; Al 1.49 -2.11 1.46; Al -1.49 -2.11 1.46; Al 0.00 2.79 1.45; Sc 0.00 1.84 -3.56; Sc -2.91 -2.52 -1.13; Sc 2.91 -2.53 -1.13; Al 2.91 0.09 2.86; Al -2.92 0.09 2.86; Sc 2.91 2.68 1.50; Sc -2.91 2.69 1.49; Al 0.00 -2.53 3.99; Al 1.44 2.29 4.00; Al -1.45 2.30 4.00; Al -1.44 -2.96 -3.56; Al 1.44 -2.96 -3.56; Al 0.00 -0.78 -4.80; Al -1.45 -4.67 0.13; Al 1.45 -4.68 0.13; Al 2.88 1.82 -3.54; Al -2.88 1.82 -3.54; Al -4.33 -0.35 -2.35; Al 4.33 -0.36 -2.34; Al 0.00 4.43 -2.32; Al -4.31 2.29 -1.06; Al 4.31 2.29 -1.05; Al 4.30 -2.07 1.49; Al -4.31 -2.07 1.49; Al 1.43 -0.34 5.29; Al -1.44 -0.34 5.29; Sc 2.88 -2.50 4.09; Sc -2.89 -2.50 4.09; Al 1.46 -4.66 2.83; Sc -2.89 -0.79 -4.80; Sc 2.89 -0.79 -4.80; Al -1.47 -4.67 2.84; Sc -5.78 0.10 0.03; Sc -2.89 4.44 -2.35; Sc 2.89 4.44 -2.34; Al 4.33 2.30 4.04; Al -4.33 2.30 4.04; Al -4.34 -2.97 -3.58; Al 4.34 -2.97 -3.58; Al -1.45 1.39 -6.03; Al 1.45 1.39 -6.04; Al -4.33 -4.68 0.14; Al 4.33 -4.68 0.14; Al 5.78 -2.55 -1.06; Al 1.45 4.00 -4.81; Al -1.45 4.00 -4.81; Sc -5.79 0.09 2.97; Al -5.78 2.78 1.49; Sc 0.00 1.84 6.51; Al 4.32 -0.35 5.34; Al -4.33 -0.35 5.34; Al 0.00 4.45 5.28; Sc 0.00 -3.39 -6.03; Al 4.32 -4.65 2.83; Al -4.32 -4.66 2.84; Sc -5.78 1.83 -3.53; Al 1.43 -2.96 6.54; Al -1.44 -2.96 6.54; Al -2.89 1.83 6.52; Al 2.88 1.82 6.52; Sc 2.88 4.44 5.31; Sc -2.89 4.45 5.30; Al 5.78 -2.56 4.05; Al 2.89 -3.40 -6.03; Al -2.89 -3.41 -6.03; Al 1.45 -1.22 -7.28; Al -1.45 -1.22 -7.28; Al 5.78 -0.78 -4.81; Al -4.34 1.39 -6.04; Al 4.34 1.39 -6.04; Al 4.34 4.00 -4.81; Al -4.34 4.00 -4.81; Al -5.78 4.44 -2.32; Al 0.00 -0.78 7.77; Sc 0.00 3.56 -7.30; Sc 2.88 -0.79 7.78; Sc -2.89 -0.78 7.78; Al 4.33 -2.97 6.55; Al -4.34 -2.97 6.55; Al 4.33 -1.22 -7.28; Al -4.33 -1.22 -7.28; Al 0.00 0.95 -8.54; Al -2.89 3.57 -7.29; Al 2.89 3.57 -7.30; Al -1.45 4.00 7.77; Al 1.44 4.00 7.78; Sc -5.78 1.83 6.52; Al -5.78 4.45 5.30; Sc 5.78 -3.40 -6.04; Sc -2.89 0.95 -8.51; Sc 2.89 0.95 -8.51; Al -1.45 1.40 9.01; Al 1.44 1.40 9.01; Al 1.44 -3.84 -8.49; Al -1.44 -3.84 -8.49; Sc 0.00 -3.40 9.01; Al 5.78 -0.78 7.80; Al -4.34 4.00 7.78; Al 4.33 4.00 7.78; Sc 0.00 -1.69 -9.74; Sc -5.78 3.56 -7.31; Al 2.89 -3.41 9.00; Al -2.89 -3.41 9.00; Al 4.33 1.40 9.02; Al -4.34 1.40 9.01; Al 4.34 -3.84 -8.50; Al -4.34 -3.84 -8.50; Al 2.89 -1.63 -9.79; Al -2.89 -1.63 -9.79; Al -5.78 0.95 -8.54; Al 1.45 3.09 -9.79; Al -1.45 3.09 -9.79; Al -1.45 -1.22 10.25; Al 1.45 -1.22 10.25; Sc 0.00 3.56 10.27; Al 1.43 0.48 -11.00; Al -1.44 0.48 -11.00; Al 4.33 3.09 -9.80; Al -4.33 3.09 -9.80; Al 4.33 -1.22 10.25; Al -4.33 -1.22 10.25; Sc 5.78 -3.40 9.01; Al -2.89 3.57 10.27; Al 2.89 3.57 10.27; Sc 5.78 -1.69 -9.73; Al 0.00 0.95 11.51; Al 0.00 -4.28 -10.97; Al 4.34 0.48 -11.00; Al -4.34 0.48 -11.00; Sc -2.89 0.95 11.49; Sc 2.89 0.95 11.49; Sc 2.89 -4.28 -10.88; Sc -2.89 -4.28 -10.88; Al -1.44 -3.84 11.47; Al 1.44 -3.84 11.47; Sc -5.78 3.56 10.28; Al 1.41 -2.12 -12.35; Al -1.41 -2.12 -12.35; Al 0.00 2.61 -12.35; Sc 0.00 -1.69 12.71; Al 4.33 -3.84 11.47; Al -4.34 -3.84 11.47; Al -5.78 0.95 11.51; Sc 2.89 2.74 -12.35; Sc -2.89 2.74 -12.35; Al 5.78 -4.28 -10.97; Al 2.89 -1.63 12.76; Al -2.89 -1.63 12.76; Al 1.45 3.09 12.77; Al -1.45 3.09 12.77; Al 4.37 -2.12 -12.35; Al -4.37 -2.12 -12.35; Al 1.43 0.48 -13.71; Al -1.44 0.48 -13.71; Al -4.33 3.09 12.77; Al 4.32 3.09 12.77; Al -5.78 2.61 -12.35; Sc 5.78 -1.69 12.71; Al 4.34 0.48 -13.71; Al -4.34 0.48 -13.71; Al 0.00 -4.28 -13.74; Sc 2.89 -4.28 -13.82; Sc -2.89 -4.28 -13.82; Al 5.78 -4.28 -13.74"}, "run_times": ["relaxations with the learned potential PET-MAD, which propose the guest's sites, 3 runs (108 to 176 atoms): 78 to 324 s each on 16 vCPUs (AMD EPYC).", "r²SCAN relaxation, 13 runs (108 to 176 atoms): 29 to 313 s each on 8 vCPUs (AMD EPYC).", "r²SCAN single point, with a search for lower electronic states, in the DFT code, 2 runs (108 atoms): 187 to 216 s each on 8 vCPUs (AMD EPYC).", "PBEsol stresses of the perfect crystal, for its lattice, in the DFT code (4 atoms): 5 s on 16 vCPUs (AMD EPYC).", "PBEsol single point, with a search for lower electronic states, in the DFT code, 2 runs (108 atoms): 84 to 87 s each on 8 vCPUs (AMD EPYC).", "RPBE stresses of the perfect crystal, for its lattice, in the DFT code (4 atoms): 5 s on 16 vCPUs (AMD EPYC).", "RPBE single point, with a search for lower electronic states, in the DFT code, 2 runs (108 atoms): 90 to 97 s each on 8 vCPUs (AMD EPYC).", "r²SCAN single point, with a search for lower electronic states, in the DFT code, 5 runs (176 atoms): 719 to 1,458 s each on 16 vCPUs (AMD EPYC).", "PBEsol single point, with a search for lower electronic states, in the DFT code, 4 runs (176 atoms): 16 to 25 s each on one H200.", "RPBE single point, with a search for lower electronic states, in the DFT code, 4 runs (176 atoms): 22 to 30 s each on one H200.", "r²SCAN single point, with a search for lower electronic states, in the DFT code, 2 runs (176 atoms): 45 to 49 s each on one H200."]}